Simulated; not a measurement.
{"formula": "Sr(NO3)2", "space_group": "Fdd2", "property": "Bader charges", "method": {"name": "r²SCAN, with Bader's analysis of the density", "program": "our DFT code", "known_error": "In our tests on over 100 crystals, our DFT code's and VASP's mean charges of an element differed by 0.01 e in the median, and by about 0.3 e at most, in perchlorates, where our DFT code's match a calculation with all the electrons."}, "notes": ["Sites are numbered by element in the order of the structure's list, and are given only where an element's atoms differ by 0.05 e or more.", "A Bader charge is not an oxidation state: in a salt it's usually smaller, and in an alloy it also counts how the atoms share the space.", "Our own script averages the atoms' charges, and gives any maximum of the density on a bond between two like atoms of a non-metal or metalloid to those atoms.", "The remaining notes are on the crystal's structure and ground state.", "The gap in r²SCAN is typically 20 to 30% too narrow, by our tests."], "caution": "The crystal's structure or ground state is in some doubt; see the notes after the results.", "structure": {"cell": {"a": 11.276, "b": 12.289, "c": 6.965}, "sites": [["Sr", "8a", 0, 0, 0], ["N", "16b", 0.0265, 0.215, 0.6307], ["O", "16b", 0.0186, 0.3642, 0.2162], ["O", "16b", 0.0352, 0.1994, 0.1182], ["O", "16b", 0.1235, 0.4601, 0.8096]], "relaxed_in": "r²SCAN", "starting_structure": "a calculated one from the Alexandria database"}, "values": {"mean_charges_e": {"Sr": 1.74, "N": 0.92, "O": -0.6}, "charges_of_unlike_sites_e": {"O1": -0.6, "O2": -0.63, "O3": -0.56}, "mean_basin_volumes_Å3": {"Sr": 16.6, "N": 6.0, "O": 15.3}}, "ground_state": {"method": "r²SCAN", "program": "our DFT code", "energy_above_hull_meV_per_atom": 29, "magnetic_order": "none"}, "notes_on_the_results": {"notes": ["The remaining notes are on the crystal's structure and ground state.", "The crystal lies 29 meV per atom above another structure of this formula, a measured one (COD 9011344) in space group Pa-3."]}, "run_times": {"this_property": ["Our DFT code, r²SCAN single point with Bader charges (18 atoms, 189 k-points): 34 s on 4 vCPUs (AMD EPYC)."]}}